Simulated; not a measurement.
{"material": "amorphous Si₅₇Sr₂₆Mg₁₇ oxide", "family": "silicate, aluminate and oxynitride glasses", "design": {"Al": 0, "Mg": 17, "Sr": 26, "La": 0, "Y": 0, "Sc": 0, "Ta": 0, "Ti": 0, "nitrogen": 0}, "nominal_atomic_percent": {"Si": 22.18, "Sr": 10.12, "Mg": 6.62, "O": 61.09}, "method": "A learned potential (a NEP fitted to r²SCAN) cooled 16 melts of about 401 atoms from 3838 K at 7 K/ps in LAMMPS. Anions were kept from pairing in the melts, and any percentage of N in the name is of the anions. The densities and neighbours are the potential's, at 300 K, over the 16 that stayed amorphous. The mean coordination counts the anions around a cation, which lie within 2.7 Å of Mg, 2.1 Å of Si and 3.3 Å of Sr. The neighbours are counted in the same way. The rest are means over small cells, which the potential quenched faster. r²SCAN in the DFT code relaxed the atoms without spin, in a cell whose volume the potential had set, and HSE06 was run on the result. A gap lies between a cell's highest filled and lowest empty levels at Γ, so tail and defect states count. The formation energy is from the elements' crystals and O₂ and N₂ molecules, with no correction. The quench is many orders of magnitude faster than any real melt's, and the glass has no hydrogen or pores, so a deposited film may be denser or lighter. This composition may crystallise or unmix when it is really melted.", "check_against_measurements": {"summary": "This method's density was compared with 56 measurements on bulk silicate, aluminate and oxynitride glasses, of which 23 were new after the potential's last refit. It was 4% low on average and 11% low at worst, in the only glass with Ta, and a change between two glasses was off by 3.7% (root mean square). Only one glass had Ti, and every one with nitrogen also had Mg, Sr, Sc, Y or La. The number density is the same quantity over the known mean mass, so it has the same errors. No deposited film was compared, and nor was any gap, formation energy or coordination number.", "properties": {"density": {"bar": "met", "least_change_taken_as_resolved": "8%"}, "number density": {"bar": "met", "least_change_taken_as_resolved": "8%"}}}, "density_g_per_cm3": {"mean": 3.062, "standard_error": 0.01}, "atoms_per_nm3": {"mean": 69.653, "standard_error": 0.208}, "mean_coordination": {"mean": 4.873, "standard_error": 0.013}, "formation_energy_ev_per_atom": {"mean": -3.047, "standard_error": 0.004}, "r2scan_gap_ev": {"mean": 4.378, "standard_error": 0.107}, "hse06_gap_ev": {"mean": 5.446, "standard_error": 0.11}, "each_glass_density_g_per_cm3": [3.13, 3.04, 3.038, 3.058, 3.026, 3.083, 2.999, 3.076, 3.018, 3.089, 3.09, 3.11, 3.021, 3.103, 3.081, 3.023], "neighbours": {"Mg": {"O": {"number": 4.571, "distance_angstrom": 2.05}}, "Si": {"O": {"number": 4.003, "distance_angstrom": 1.635}}, "Sr": {"O": {"number": 6.981, "distance_angstrom": 2.681}}}, "small_cells": {"asked": 6, "relaxed": 6, "with_hse06": 6, "whose_relaxation_ended_early": 0, "with_crystalline_order": 0}, "run_times": ["a learned potential's quench at 7 K/ps in LAMMPS, 4 melts to a run, 4 runs (401 atoms): 4,069 to 4,183 s each on 4 vCPUs (AMD EPYC).", "a learned potential's quench of 6 small cells in LAMMPS (80 atoms): 254 s on 4 vCPUs (AMD EPYC).", "r²SCAN relaxation, 6 runs (79 to 80 atoms): 44 to 67 s each on 16 vCPUs (Intel Xeon).", "r²SCAN single point, 6 runs (79 to 80 atoms): 5 to 21 s each on 16 vCPUs (AMD EPYC, Intel Xeon).", "HSE06 single point, 6 runs (79 to 80 atoms): 18 to 44 s each on 16 vCPUs (Intel Xeon)."]}